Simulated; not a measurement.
{"series": "Ions by the loss of OtBu from MMe(OtBu), in the gas", "what_changes": "the central atom, M", "about": "These values are gathered from the members' own records, and the series may have further members that aren't given here. A pair of members is compared in the methods that have both. The methods disagree on it if two put it in opposite orders, each by more than any stated margin, and it's otherwise too close to tell if one is within that margin. Signs are counted likewise. A percentage is null where the mean size is within the margin. Agreement between methods doesn't show that they're right.", "quantities": [{"quantity": "the threshold at 0 K of dissociative attachment, with the electron on what is lost, in eV", "methods_and_checks": ["A threshold is the least energy that an electron has to bring for the parts at rest, with no barrier or resonance calculated, and a negative one means that the step gives out energy. Single points in PySCF, in a triple-zeta basis with diffuse functions (quadruple zeta for CCSD(T)), on ωB97X-D3(BJ) structures, with a shared spin–orbit shift and, unless the value is vertical, zero-point energy. A member may never have been made. Each ion has the lowest form that any start reached. Other isomers weren't searched for, and may lie lower. Thresholds of attachment aren't checked against measurements."], "members": [{"member": "e⁻ + ZnMe(OtBu) → ZnMe + OtBu⁻", "ωB97M-V": 2.05, "PBE0-D3(BJ)": 1.99, "r²SCAN-D4": 1.97, "B2GP-PLYP-D3(BJ)": 2.08}, {"member": "e⁻ + BMe(OtBu) → BMe + OtBu⁻", "ωB97M-V": 2.84, "PBE0-D3(BJ)": 3.23, "r²SCAN-D4": 3.25, "B2GP-PLYP-D3(BJ)": 3.03, "CCSD(T)": 2.79}, {"member": "e⁻ + AlMe(OtBu) → AlMe + OtBu⁻", "ωB97M-V": 1.51, "PBE0-D3(BJ)": 1.76, "r²SCAN-D4": 1.87, "B2GP-PLYP-D3(BJ)": 1.71, "CCSD(T)": 1.58}, {"member": "e⁻ + GaMe(OtBu) → GaMe + OtBu⁻", "ωB97M-V": 0.53, "PBE0-D3(BJ)": 0.68, "r²SCAN-D4": 0.76, "B2GP-PLYP-D3(BJ)": 0.69, "CCSD(T)": 0.58}, {"member": "e⁻ + InMe(OtBu) → InMe + OtBu⁻", "ωB97M-V": 0.15, "PBE0-D3(BJ)": 0.23, "r²SCAN-D4": 0.31, "B2GP-PLYP-D3(BJ)": 0.18, "CCSD(T)": 0.12}, {"member": "e⁻ + SeMe(OtBu) → SeMe + OtBu⁻", "ωB97M-V": 0.48, "PBE0-D3(BJ)": 0.52, "r²SCAN-D4": 0.43, "B2GP-PLYP-D3(BJ)": 0.49, "CCSD(T)": 0.5}, {"member": "e⁻ + TeMe(OtBu) → TeMe + OtBu⁻", "ωB97M-V": 0.38, "PBE0-D3(BJ)": 0.42, "r²SCAN-D4": 0.32, "B2GP-PLYP-D3(BJ)": 0.42, "CCSD(T)": 0.41}], "agreement": {"margin": 0.05, "all methods": {"on_each_member's_sign": {"agree": 7, "disagree": 0}, "on_each_pair's_order": {"agree": 19, "disagree": 0, "too_close_to_tell": 2}}, "PBE0-D3(BJ) against ωB97M-V": {"on_each_member's_sign": {"agree": 7, "disagree": 0}, "on_each_pair's_order": {"agree": 20, "disagree": 0, "too_close_to_tell": 1}, "mean_difference": 0.127, "mean_absolute_difference_as_percent_of_the_mean_size": 12.7, "mean_absolute_difference_in_changes_between_members_as_percent_of_their_mean_size": 15.1}, "r²SCAN-D4 against ωB97M-V": {"on_each_member's_sign": {"agree": 7, "disagree": 0}, "on_each_pair's_order": {"agree": 19, "disagree": 0, "too_close_to_tell": 2}, "mean_difference": 0.139, "mean_absolute_difference_as_percent_of_the_mean_size": 17.0, "mean_absolute_difference_in_changes_between_members_as_percent_of_their_mean_size": 20.8}, "B2GP-PLYP-D3(BJ) against ωB97M-V": {"on_each_member's_sign": {"agree": 7, "disagree": 0}, "on_each_pair's_order": {"agree": 20, "disagree": 0, "too_close_to_tell": 1}, "mean_difference": 0.0943, "mean_absolute_difference_as_percent_of_the_mean_size": 8.3, "mean_absolute_difference_in_changes_between_members_as_percent_of_their_mean_size": 8.2}, "CCSD(T) against ωB97M-V": {"on_each_member's_sign": {"agree": 6, "disagree": 0}, "on_each_pair's_order": {"agree": 14, "disagree": 0, "too_close_to_tell": 1}, "mean_difference": 0.015, "mean_absolute_difference_as_percent_of_the_mean_size": 4.2, "mean_absolute_difference_in_changes_between_members_as_percent_of_their_mean_size": 5.0}}}, {"quantity": "the threshold at 0 K of dissociative ionisation, in eV", "methods_and_checks": ["A threshold is the least energy that an electron has to bring for the parts at rest, with no barrier or resonance calculated, and a negative one means that the step gives out energy. Single points in PySCF, in a triple-zeta basis with diffuse functions (quadruple zeta for CCSD(T)), on ωB97X-D3(BJ) structures, with a shared spin–orbit shift and, unless the value is vertical, zero-point energy. A member may never have been made. Each ion has the lowest form that any start reached. Other isomers weren't searched for, and may lie lower. The check that follows covers only the members that are marked as within it. On 16 measured thresholds of dissociative ionisation (of halomethanes, three hydrides and three carbonyls), ωB97M-V is off by a mean of 0.25 eV (2.1%), which passes the limit of 3% that was set beforehand, as do its trends."], "members": [{"member": "e⁻ + ZnMe(OtBu) → ZnMe⁺ + OtBu + 2 e⁻", "ωB97M-V": 11.08, "PBE0-D3(BJ)": 10.95, "r²SCAN-D4": 11.12, "B2GP-PLYP-D3(BJ)": 11.14}, {"member": "e⁻ + BMe(OtBu) → BMe⁺ + OtBu + 2 e⁻", "ωB97M-V": 13.41, "PBE0-D3(BJ)": 13.42, "r²SCAN-D4": 13.31, "B2GP-PLYP-D3(BJ)": 13.47, "CCSD(T)": 13.54}, {"member": "e⁻ + AlMe(OtBu) → AlMe⁺ + OtBu + 2 e⁻", "ωB97M-V": 11.02, "PBE0-D3(BJ)": 11.06, "r²SCAN-D4": 11.14, "B2GP-PLYP-D3(BJ)": 11.21, "CCSD(T)": 11.32}, {"member": "e⁻ + GaMe(OtBu) → GaMe⁺ + OtBu + 2 e⁻", "ωB97M-V": 10.13, "PBE0-D3(BJ)": 10.06, "r²SCAN-D4": 10.19, "B2GP-PLYP-D3(BJ)": 10.28, "CCSD(T)": 10.35}, {"member": "e⁻ + InMe(OtBu) → InMe⁺ + OtBu + 2 e⁻", "ωB97M-V": 9.33, "PBE0-D3(BJ)": 9.19, "r²SCAN-D4": 9.28, "B2GP-PLYP-D3(BJ)": 9.33, "CCSD(T)": 9.43}, {"member": "e⁻ + SeMe(OtBu) → SeMe⁺ + OtBu + 2 e⁻", "ωB97M-V": 11.1, "PBE0-D3(BJ)": 10.99, "r²SCAN-D4": 10.95, "B2GP-PLYP-D3(BJ)": 11.13, "CCSD(T)": 11.25}, {"member": "e⁻ + TeMe(OtBu) → TeMe⁺ + OtBu + 2 e⁻", "ωB97M-V": 10.52, "PBE0-D3(BJ)": 10.41, "r²SCAN-D4": 10.34, "B2GP-PLYP-D3(BJ)": 10.54, "CCSD(T)": 10.63}], "agreement": {"margin": 0.05, "all methods": {"on_each_member's_sign": {"agree": 7, "disagree": 0}, "on_each_pair's_order": {"agree": 18, "disagree": 2, "too_close_to_tell": 1}}, "PBE0-D3(BJ) against ωB97M-V": {"on_each_member's_sign": {"agree": 7, "disagree": 0}, "on_each_pair's_order": {"agree": 18, "disagree": 2, "too_close_to_tell": 1}, "mean_difference": -0.0729, "mean_absolute_difference_as_percent_of_the_mean_size": 0.8, "mean_absolute_difference_in_changes_between_members_as_percent_of_their_mean_size": 5.8}, "r²SCAN-D4 against ωB97M-V": {"on_each_member's_sign": {"agree": 7, "disagree": 0}, "on_each_pair's_order": {"agree": 18, "disagree": 1, "too_close_to_tell": 2}, "mean_difference": -0.0371, "mean_absolute_difference_as_percent_of_the_mean_size": 0.9, "mean_absolute_difference_in_changes_between_members_as_percent_of_their_mean_size": 9.9}, "B2GP-PLYP-D3(BJ) against ωB97M-V": {"on_each_member's_sign": {"agree": 7, "disagree": 0}, "on_each_pair's_order": {"agree": 18, "disagree": 2, "too_close_to_tell": 1}, "mean_difference": 0.0729, "mean_absolute_difference_as_percent_of_the_mean_size": 0.7, "mean_absolute_difference_in_changes_between_members_as_percent_of_their_mean_size": 5.8}, "CCSD(T) against ωB97M-V": {"on_each_member's_sign": {"agree": 6, "disagree": 0}, "on_each_pair's_order": {"agree": 14, "disagree": 1}, "mean_difference": 0.168, "mean_absolute_difference_as_percent_of_the_mean_size": 1.5, "mean_absolute_difference_in_changes_between_members_as_percent_of_their_mean_size": 5.7}}}, {"quantity": "the threshold at 0 K of dissociative attachment, with the electron on what remains, in eV", "methods_and_checks": ["A threshold is the least energy that an electron has to bring for the parts at rest, with no barrier or resonance calculated, and a negative one means that the step gives out energy. Single points in PySCF, in a triple-zeta basis with diffuse functions (quadruple zeta for CCSD(T)), on ωB97X-D3(BJ) structures, with a shared spin–orbit shift and, unless the value is vertical, zero-point energy. A member may never have been made. Each ion has the lowest form that any start reached. Other isomers weren't searched for, and may lie lower. Thresholds of attachment aren't checked against measurements."], "members": [{"member": "e⁻ + ZnMe(OtBu) → ZnMe⁻ + OtBu", "ωB97M-V": 3.02, "PBE0-D3(BJ)": 2.9, "r²SCAN-D4": 2.95, "B2GP-PLYP-D3(BJ)": 3.14}, {"member": "e⁻ + InMe(OtBu) → InMe⁻ + OtBu", "ωB97M-V": 1.83, "PBE0-D3(BJ)": 1.67, "r²SCAN-D4": 1.72, "B2GP-PLYP-D3(BJ)": 1.9, "CCSD(T)": 1.86}, {"member": "e⁻ + SeMe(OtBu) → SeMe⁻ + OtBu", "ωB97M-V": 0.6, "PBE0-D3(BJ)": 0.55, "r²SCAN-D4": 0.48, "B2GP-PLYP-D3(BJ)": 0.67, "CCSD(T)": 0.67}, {"member": "e⁻ + TeMe(OtBu) → TeMe⁻ + OtBu", "ωB97M-V": 0.54, "PBE0-D3(BJ)": 0.48, "r²SCAN-D4": 0.42, "B2GP-PLYP-D3(BJ)": 0.65, "CCSD(T)": 0.63}], "agreement": {"margin": 0.05, "all methods": {"on_each_member's_sign": {"agree": 4, "disagree": 0}, "on_each_pair's_order": {"agree": 5, "disagree": 0, "too_close_to_tell": 1}}, "PBE0-D3(BJ) against ωB97M-V": {"on_each_member's_sign": {"agree": 4, "disagree": 0}, "on_each_pair's_order": {"agree": 6, "disagree": 0}, "mean_difference": -0.0975, "mean_absolute_difference_as_percent_of_the_mean_size": 6.5, "mean_absolute_difference_in_changes_between_members_as_percent_of_their_mean_size": 4.5}, "r²SCAN-D4 against ωB97M-V": {"on_each_member's_sign": {"agree": 4, "disagree": 0}, "on_each_pair's_order": {"agree": 6, "disagree": 0}, "mean_difference": -0.105, "mean_absolute_difference_as_percent_of_the_mean_size": 7.0, "mean_absolute_difference_in_changes_between_members_as_percent_of_their_mean_size": 1.8}, "B2GP-PLYP-D3(BJ) against ωB97M-V": {"on_each_member's_sign": {"agree": 4, "disagree": 0}, "on_each_pair's_order": {"agree": 5, "disagree": 0, "too_close_to_tell": 1}, "mean_difference": 0.0925, "mean_absolute_difference_as_percent_of_the_mean_size": 6.2, "mean_absolute_difference_in_changes_between_members_as_percent_of_their_mean_size": 2.2}, "CCSD(T) against ωB97M-V": {"on_each_member's_sign": {"agree": 3, "disagree": 0}, "on_each_pair's_order": {"agree": 2, "disagree": 0, "too_close_to_tell": 1}, "mean_difference": 0.0633, "mean_absolute_difference_as_percent_of_the_mean_size": 6.4, "mean_absolute_difference_in_changes_between_members_as_percent_of_their_mean_size": 4.7}}}]}